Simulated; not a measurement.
{"series": "surface segregation, as the face changes (dopant: B; its sublattice: cation sites; crystal: AlN; cover: none)", "what_changes": "the face", "about": "These values are gathered from the members' own records, and the series may have further members that aren't given here. A pair of members is compared in the methods that have both. The methods disagree on it if two put it in opposite orders, each by more than any stated margin, and it's otherwise too close to tell if one is within that margin. Signs are counted likewise. A percentage is null where the mean size is within the margin. Agreement between methods doesn't show that they're right.", "quantities": [{"quantity": "the segregation energy from a deep layer to the lowest site in the outermost layer of the atoms that it replaces, with any cover left in place, in eV", "methods_and_checks": ["Plane-wave PAW DFT on slabs in the DFT code, with no zero-point terms. The structures were relaxed with r²SCAN+rVV10, and any other method is a single point on those. This sort of step missed our check against measurements. Against 6 measured segregation enthalpies on Si(001) and Ge(001), r²SCAN+rVV10 was off by 0.29 eV on average (53% of their mean size), and too low in 4. On the same structures the error was 0.30 eV (53%) in HSE06-D3(BJ), 0.26 eV (47%) in rev-vdW-DF2, 0.28 eV (51%) in RPBE. Of 9 differences over 0.3 eV between those cases, r²SCAN+rVV10 had the right sign in 8, and was off by 0.39 eV (72%) on average. The references are all one laboratory's, from growth that may not have reached equilibrium, and no compound was checked. RPBE has no dispersion term, so can put a state that dispersion binds, as it does a large adsorbed molecule, far too high. The methods' agreement is therefore also counted without it. "], "members": [{"member": "(000-1)-2×2 with metal adatoms", "r²SCAN+rVV10": -1.63, "HSE06-D3(BJ)": -1.76, "rev-vdW-DF2": -1.32, "RPBE": -1.41, "ωB97M-V": -1.65}, {"member": "(0001)-2×2 with metal adatoms", "r²SCAN+rVV10": -1.73, "HSE06-D3(BJ)": -1.69, "rev-vdW-DF2": -1.25, "RPBE": -1.21, "ωB97M-V": -1.8}, {"member": "(10-10)", "r²SCAN+rVV10": -2.25, "HSE06-D3(BJ)": -2.3, "rev-vdW-DF2": -2.11, "RPBE": -2.2, "ωB97M-V": -2.25}, {"member": "(11-20)", "r²SCAN+rVV10": -2.38, "HSE06-D3(BJ)": -2.46, "rev-vdW-DF2": -2.17, "RPBE": -2.17, "ωB97M-V": -2.37}], "agreement": {"margin": 0.03, "all methods but RPBE": {"on_each_member's_sign": {"agree": 4, "disagree": 0}, "on_each_pair's_order": {"agree": 5, "disagree": 1}}, "all methods": {"on_each_member's_sign": {"agree": 4, "disagree": 0}, "on_each_pair's_order": {"agree": 4, "disagree": 1, "too_close_to_tell": 1}}, "HSE06-D3(BJ) against r²SCAN+rVV10": {"on_each_member's_sign": {"agree": 4, "disagree": 0}, "on_each_pair's_order": {"agree": 5, "disagree": 1}, "mean_difference": -0.055, "mean_absolute_difference_as_percent_of_the_mean_size": 3.8, "mean_absolute_difference_in_changes_between_members_as_percent_of_their_mean_size": 19.5}, "rev-vdW-DF2 against r²SCAN+rVV10": {"on_each_member's_sign": {"agree": 4, "disagree": 0}, "on_each_pair's_order": {"agree": 5, "disagree": 1}, "mean_difference": 0.285, "mean_absolute_difference_as_percent_of_the_mean_size": 14.3, "mean_absolute_difference_in_changes_between_members_as_percent_of_their_mean_size": 40.4}, "ωB97M-V against r²SCAN+rVV10": {"on_each_member's_sign": {"agree": 4, "disagree": 0}, "on_each_pair's_order": {"agree": 6, "disagree": 0}, "mean_difference": -0.02, "mean_absolute_difference_as_percent_of_the_mean_size": 1.3, "mean_absolute_difference_in_changes_between_members_as_percent_of_their_mean_size": 9.4}, "RPBE against r²SCAN+rVV10": {"on_each_member's_sign": {"agree": 4, "disagree": 0}, "on_each_pair's_order": {"agree": 4, "disagree": 1, "too_close_to_tell": 1}, "mean_difference": 0.25, "mean_absolute_difference_as_percent_of_the_mean_size": 12.5, "mean_absolute_difference_in_changes_between_members_as_percent_of_their_mean_size": 51.3}}}, {"quantity": "the segregation energy from a deep layer to the lowest site in the second outermost layer of the atoms that it replaces, with any cover left in place, in eV", "methods_and_checks": ["Plane-wave PAW DFT on slabs in the DFT code, with no zero-point terms. The structures were relaxed with r²SCAN+rVV10, and any other method is a single point on those. This sort of step missed our check against measurements. Against 6 measured segregation enthalpies on Si(001) and Ge(001), r²SCAN+rVV10 was off by 0.29 eV on average (53% of their mean size), and too low in 4. On the same structures the error was 0.30 eV (53%) in HSE06-D3(BJ), 0.26 eV (47%) in rev-vdW-DF2, 0.28 eV (51%) in RPBE. Of 9 differences over 0.3 eV between those cases, r²SCAN+rVV10 had the right sign in 8, and was off by 0.39 eV (72%) on average. The references are all one laboratory's, from growth that may not have reached equilibrium, and no compound was checked. RPBE has no dispersion term, so can put a state that dispersion binds, as it does a large adsorbed molecule, far too high. The methods' agreement is therefore also counted without it. "], "members": [{"member": "(000-1)-2×2 with metal adatoms", "r²SCAN+rVV10": -0.94, "HSE06-D3(BJ)": -0.98, "rev-vdW-DF2": -0.84, "RPBE": -0.8, "ωB97M-V": -0.91}, {"member": "(0001)-2×2 with metal adatoms", "r²SCAN+rVV10": -0.84, "HSE06-D3(BJ)": -0.83, "rev-vdW-DF2": -0.86, "RPBE": -0.96, "ωB97M-V": -0.84}, {"member": "(10-10)", "r²SCAN+rVV10": -0.51, "HSE06-D3(BJ)": -0.54, "rev-vdW-DF2": -0.53, "RPBE": -0.53, "ωB97M-V": -0.49}, {"member": "(11-20)", "r²SCAN+rVV10": -0.3, "HSE06-D3(BJ)": -0.33, "rev-vdW-DF2": -0.31, "RPBE": -0.3, "ωB97M-V": -0.29}], "agreement": {"margin": 0.03, "all methods but RPBE": {"on_each_member's_sign": {"agree": 4, "disagree": 0}, "on_each_pair's_order": {"agree": 5, "disagree": 0, "too_close_to_tell": 1}}, "all methods": {"on_each_member's_sign": {"agree": 4, "disagree": 0}, "on_each_pair's_order": {"agree": 5, "disagree": 1}}, "HSE06-D3(BJ) against r²SCAN+rVV10": {"on_each_member's_sign": {"agree": 4, "disagree": 0}, "on_each_pair's_order": {"agree": 6, "disagree": 0}, "mean_difference": -0.0225, "mean_absolute_difference_as_percent_of_the_mean_size": 4.2, "mean_absolute_difference_in_changes_between_members_as_percent_of_their_mean_size": 6.7}, "rev-vdW-DF2 against r²SCAN+rVV10": {"on_each_member's_sign": {"agree": 4, "disagree": 0}, "on_each_pair's_order": {"agree": 5, "disagree": 0, "too_close_to_tell": 1}, "mean_difference": 0.0125, "mean_absolute_difference_as_percent_of_the_mean_size": 5.8, "mean_absolute_difference_in_changes_between_members_as_percent_of_their_mean_size": 16.4}, "ωB97M-V against r²SCAN+rVV10": {"on_each_member's_sign": {"agree": 4, "disagree": 0}, "on_each_pair's_order": {"agree": 6, "disagree": 0}, "mean_difference": 0.015, "mean_absolute_difference_as_percent_of_the_mean_size": 2.3, "mean_absolute_difference_in_changes_between_members_as_percent_of_their_mean_size": 4.4}, "RPBE against r²SCAN+rVV10": {"on_each_member's_sign": {"agree": 4, "disagree": 0}, "on_each_pair's_order": {"agree": 5, "disagree": 1}, "mean_difference": 0.0, "mean_absolute_difference_as_percent_of_the_mean_size": 10.8, "mean_absolute_difference_in_changes_between_members_as_percent_of_their_mean_size": 35.6}}}]}